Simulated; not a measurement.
{"formula": "K3Cd4F12", "space_group": "Im-3", "property": "plasma frequency and Fermi velocity", "method": {"name": "r²SCAN", "program": "The DFT code and BoltzTraP2 26.3.1", "known_error": "In our tests on 28 metals, its plasma frequencies missed the measured ones by 13% in the median and were mostly too high, most of all in the magnets Fe and FeSn, at 1.7 and 2.6 times the measured."}, "notes": ["BoltzTraP2 interpolated the bands from 119 irreducible k-points. The sums over the Fermi surface are at 300 K, without spin–orbit coupling. The plasma frequency is Drude's, unscreened. All electrons are taken to have one mean free path λ, which isn't calculated. Correlations that make electrons heavier are left out."], "caution": "The crystal's structure or ground state is in some doubt; see the notes after the results.", "structure": {"cell": {"a": 8.621}, "sites": [["K", "6b", 0, 0.5, 0.5], ["Cd", "8c", 0.25, 0.25, 0.25], ["F", "24g", 0, 0.2346, 0.2872]], "relaxed_in": "r²SCAN", "starting_structure": "a calculated one from the Alexandria database"}, "values": {"plasma_frequency_eV": 1.78, "rms_fermi_velocity_1e5_m_per_s": 2.47, "resistivity_times_mean_free_path_1e-16_ohm_m2": 38.9}, "ground_state": {"method": "r²SCAN", "program": "dft", "energy_above_hull_meV_per_atom": 16, "magnetic_order": "none"}, "notes_on_the_results": {"notes": ["On their own k-mesh, these sums have 0.33 states per eV and atom at the Fermi level.", "The remaining notes are on the crystal's structure and ground state.", "By the formula's charges, its anions' p bands have holes, which r²SCAN tends to spread too far. A real crystal would probably trap those, on single anions or between two, and so have a gap."]}, "run_times": {"this_property": ["r²SCAN single point with band energies, 5 runs (19 atoms, 6×6×6 k-mesh): from 9 s (bands at 45 k-points) to 35 s (bands at 320 k-points) on 16 vCPUs (Intel Xeon), summing to 1.7 min.", "BoltzTraP2, band interpolation and Boltzmann transport, 3 runs (19 atoms, 3 bands): from 2 s (23 irreducible k-points) to 2 s (119 irreducible k-points) on 4 vCPUs (AMD EPYC), summing to 6 s.", "Together these used 28 vCPU-minutes."]}}